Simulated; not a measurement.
{"defect": "interstitial H", "place": "8.2 Å from the electrode's outer plane at interface 1, in the amorphous SiO₂", "stack": "amorphous SiO₂ between TaN(001) electrodes with 4.0 more O per nm²", "series": ["Interstitial H, in a stack of amorphous SiO₂ between TaN(001) electrodes with 4.0 more O per nm², by its depth", "Interstitials in the middle of the oxide, in a stack of amorphous SiO₂ between TaN(001) electrodes with 4.0 more O per nm², by the element", "Interstitial H in the middle of the oxide, for amorphous SiO₂ between electrodes, by the electrode"], "model": "The clean cell has 281 atoms and an area of 126 Å², with sides of 11.2 and 11.2 Å. It repeats the electrode and the oxide with no vacuum, so it's a shorted capacitor with two interfaces, whose outer planes of metal are 19.9 Å apart. The electrode is 5 atomic planes of stoichiometric rock-salt TaN(001). It has r²SCAN's lattice. The oxide has 5 O atoms beyond its formula for each interface. The learned potential PET-MAD melted the oxide and cooled it over 19 ps to its bulk's density, with springs that kept the electrode whole, the silica fully bonded and the layers from mixing. r²SCAN took the lowest of 3 such stacks, tried 28 local disturbances on it (none of the last round lowered it by over 0.06 eV), and relaxed its atoms and period. It is one model, and a real interface has many structures. A barrier comes from a straight line through the oxide's inner potentials, extended towards the metal, though in a glass they can bend. ", "method": "Plane-wave PAW DFT, with waves that fade out about a cutoff of 510 eV and end at 561, a shifted 2×2×1 k-mesh and 0.2 eV of Gaussian smearing, extrapolated to none. The meta-GGA r²SCAN and the screened hybrid HSE06 each relaxed all the atoms, and the meta-GGA LAK is a single point on r²SCAN's structures. Each functional's last run had a search for lower electronic states, and a free spin unless a note says otherwise. A hybrid gives the oxide the widest gap of these, and is the least suited to the metal. The learned potential PET-MAD relaxed 28 starts at this site. r²SCAN relaxed 4 of the resulting forms, and then the lowest with its ions moved as for a higher and a lower charge. HSE06 began from r²SCAN's lowest, from any near rival of another charge, and with those moves if a level lay near the Fermi level. Before r²SCAN's lowest form was chosen, another learned potential relaxed 64 distortions of the best so far, which gave no new form to try. The lattice is the clean stack's. Every formation energy includes r²SCAN's step to a 4×4×1 mesh, which is +0.01 eV. The oxide's band edges are its bulk's in the same functional, lined up by the potential at its inner atoms. A glass's lie in the tails of its bands. The cell is neutral, so any charge on the defect comes from the electrodes, whose Fermi level sets it. Every value is for this cell's 8.0 × 10¹³ defects per cm², with no correction to a lone defect. Inside the oxide that density favours smaller charges, lowers a positive defect's levels and raises a negative one's. No value has vibrations or temperature.", "known_errors": "Against 10 measured barriers for electrons, in stacks with stoichiometric interfaces, HSE06 was 1.34 eV off on average (42% of their size), mostly too low. That failed our check, as it did no better between like cases than predicting no change. Against 8 measured barriers for electrons, in stacks with oxidised interfaces, HSE06 was 0.80 eV off on average (25% of their size), mostly too low. That failed our check, as it did no better between like cases than predicting no change. A defect's shift of the barrier had the measured sign in 9 of 9 cases in HSE06, as a median over sites, though 7 of those medians were under 0.1 eV. No formation energy or size of a shift was checked. Where this model's barriers differ from a real gate's, a defect inside the oxide can take another charge there, and its energy differs by about its charge times that. In r²SCAN, doubling the cell's area (at one k-point) lowered the formation energies of charged defects inside the oxide by 0.07 to 0.21 eV in HfO₂ (four cases, averaging 3.5% of their mean size) and by 0.4 to 0.5 eV in SiO₂ (three, 23%). It moved two in amorphous Al₂O₃ by −0.1 and +0.7 eV, the second of which had rebuilt the small cell's glass, and two at an interface by up to 0.06 eV. A harder search, from other random starts, agreed within 0.02 eV in 22 of 23 sampled cases, and lowered one O vacancy in a glass by 1.4 eV (23%). Both used only PET-MAD. Further starts from another learned potential lowered 5 of 50 cases by over 0.1 eV, by a median of 0.4 eV (19%) and up to 4.8, and the method says whether this case had those. No search annealed, so a lower form can still be missed, above all in a glass.", "notes": ["In HSE06 and r²SCAN the bonding also changed over 5 Å from the defect (Ta123–O134, N89–Ta123, N111–Ta123 and O134–Si271), which is particular to this model, and the bands' shifts include that dipole. Atoms there moved by up to 1.6 Å, so in another cell the energy could differ by half an eV or more.", "Only places within 3 to 4 Å of one void were tried, and in a glass a search from 1 Å away has ended half an eV apart."], "conventions": "A formation energy exchanges atoms with H₂ molecules. Edges and peaks count from the Fermi level, and the near atoms' places from the defect, with z rising through the oxide from interface 1 to 2. The barrier runs from the Fermi level to the oxide's conduction edge, and HSE06's is for its own relaxed stack. The bands' shift fades towards a far electrode because the two are shorted. A peak is one in the density of Kohn–Sham states on the oxide's atoms near the defect, between −5 and +2.8 eV, and isn't a charge transition level. An orbital of both spins that lay wholly on those atoms would count as two states. The defect's charge state counts from the clean site, and is inferred from the count of electrons, the spin and the electrode's gain of Bader electrons, where those agree. Other charge states are given if they were found within 0.7 eV in r²SCAN, or 0.35 in HSE06. The electrode's gain is a tenth to four fifths of the charge, since the oxide's polarisation offsets part of it, and its outer layer can take part.", "formation_energy_eV": {"HSE06": -1.47, "LAK": -2.37, "r²SCAN": -1.85}, "inferred_charge_state": {"HSE06": "not clear", "LAK": "not clear", "r²SCAN": "not clear"}, "electron_barrier_of_the_clean_interface_eV": {"HSE06": 3.38, "LAK": 2.73, "r²SCAN": 3.01}, "agreement_of_the_functionals": {"formation_energy": "the same sign in all, with a spread of 0.90 eV, or 47% of its mean size"}, "relaxed_structure": {"HSE06": {"bonds_angstrom": {"H282": {"Si144": 1.47}}, "new_bonds_between_host_atoms_angstrom": {"Ta123–O134": 1.91, "O201–Si271": 1.6}, "broken_bonds_angstrom": {"N89–Ta123": 3.41, "N111–Ta123": 2.83, "O134–Si271": 3.02, "Si144–O201": 3.68}, "largest_move_of_a_host_atom_angstrom": {"within 5 Å": 1.21, "beyond": 1.59}, "near_atoms_angstrom": {"H282": [0.0, 0.0, 0.0], "Si144": [-0.64, 1.21, -0.53], "O204": [-2.26, 1.08, -0.29], "O167": [0.08, 2.52, 0.17], "O178": [-0.31, 1.34, -2.12], "O171": [1.42, -2.44, 0.3], "O183": [-0.2, -1.89, 2.17], "O242": [-2.28, -1.17, -1.49], "O179": [-2.5, -1.11, 1.14], "Si141": [-2.97, -0.41, -0.23], "Si135": [-1.64, -1.25, 2.5], "O230": [2.69, 2.09, 0.1], "Si237": [0.35, -3.13, 1.3], "Si213": [1.52, 3.14, -0.29], "O243": [-1.46, 0.15, 3.24], "O241": [-1.48, 2.52, 2.32], "Si188": [0.31, 2.61, -2.91]}}, "r²SCAN": {"bonds_angstrom": {"H282": {"Si144": 1.47}}, "new_bonds_between_host_atoms_angstrom": {"Ta123–O134": 1.92, "O201–Si271": 1.61}, "broken_bonds_angstrom": {"N89–Ta123": 3.43, "O134–Si271": 2.97, "Si144–O201": 3.69}, "largest_move_of_a_host_atom_angstrom": {"within 5 Å": 1.2, "beyond": 1.58}}}, "other_minima_without_the_electronic_search": {"r²SCAN": [{"eV_higher": 2.5, "bonded_to": "one O"}, {"eV_higher": 3.18, "bonded_to": "one O"}]}, "electrons": {"HSE06": {"oxide_edges_nearest_the_defect_in_the_clean_stack_eV": {"valence": -4.12, "conduction": 3.35}, "those_edges_as_the_layer_of_defects_shifts_them_eV": {"valence": -4.25, "conduction": 3.22}, "peaks_that_it_adds_in_that_gap": "none found", "bader_electrons_gained_by_the_electrode": -0.64, "bader_charges": {"H282": -0.68, "Si144": 3.2}, "their_changes_from_the_clean_stack": {"Si144": -0.1}, "spin_on_the_near_atoms_muB": 0.0, "shift_of_the_oxide's_bands_eV_by_distance_from_that_interface": {"4 Å": -0.09, "6 Å": -0.13, "10 Å": -0.12, "13 Å": -0.14, "16 Å": -0.09}}, "LAK": {"oxide_edges_nearest_the_defect_in_the_clean_stack_eV": {"valence": -3.51, "conduction": 2.71}, "those_edges_as_the_layer_of_defects_shifts_them_eV": {"valence": -3.58, "conduction": 2.64}, "peaks_that_it_adds_in_that_gap": "none found", "bader_electrons_gained_by_the_electrode": -0.63, "bader_charges": {"H282": -0.72, "Si144": 3.26}, "their_changes_from_the_clean_stack": {"Si144": -0.08}, "spin_on_the_near_atoms_muB": 0.0, "shift_of_the_oxide's_bands_eV_by_distance_from_that_interface": {"4 Å": -0.03, "6 Å": -0.07, "10 Å": -0.07, "13 Å": -0.08, "16 Å": -0.05}}, "r²SCAN": {"oxide_edges_nearest_the_defect_in_the_clean_stack_eV": {"valence": -3.38, "conduction": 2.99}, "those_edges_as_the_layer_of_defects_shifts_them_eV": {"valence": -3.44, "conduction": 2.92}, "peaks_that_it_adds_in_that_gap": "none found", "bader_electrons_gained_by_the_electrode": -0.62, "bader_charges": {"H282": -0.7, "Si144": 3.22}, "their_changes_from_the_clean_stack": {"Si144": -0.1}, "spin_on_the_near_atoms_muB": 0.0, "shift_of_the_oxide's_bands_eV_by_distance_from_that_interface": {"4 Å": -0.02, "6 Å": -0.07, "10 Å": -0.07, "13 Å": -0.08, "16 Å": -0.05}}}, "run_times": ["search of the defect's forms with the learned potential PET-MAD (282 atoms): 600 s on 16 vCPUs (AMD EPYC).", "relaxation with r²SCAN, 2 runs (281 atoms): 135 to 1,030 s each on 16 vCPUs (AMD EPYC, Intel Xeon).", "single point with r²SCAN, 4 runs (281 to 282 atoms): 427 to 1,190 s each on 32 vCPUs (AMD EPYC, Intel Xeon).", "relaxation with r²SCAN, 6 runs (282 atoms): 544 to 3,776 s each on 32 vCPUs (AMD EPYC, Intel Xeon).", "relaxations with a learned potential, and not DFT (282 atoms): 12 s on one shared H100.", "single point with HSE06, 2 runs (281 atoms): 190 to 192 s each on one H200.", "relaxation with HSE06, 2 runs (281 to 282 atoms): 74 to 83 s each on one H200.", "single point with HSE06 (282 atoms): 260 s on one H100.", "relaxation with HSE06 (281 atoms): 56 s on one H100.", "single point with LAK, 2 runs (281 to 282 atoms): 858 to 1,344 s each on 32 vCPUs (AMD EPYC)."]}